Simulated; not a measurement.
{"formula": "C12H8Ag2N4", "space_group": "C2/c", "property": "band gap", "method": {"name": "HSE06, without phonons or spin–orbit coupling, but for the values that name the coupling", "program": "dft", "known_error": "In our tests on 80 compounds of Cu or Ag, HSE06 missed the measured gap by 0.35 eV on average, and was usually too narrow."}, "notes": ["HSE06's band edges were sought on its k-mesh, at points where the ground state's bands lie at or near their edges, and where its own levels pointed to a narrower gap. So a place that symmetry doesn't fix is usually taken from those bands, and is only rough.", "Coordinates of k are in the reciprocal axes of the conventional cell."], "structure": {"cell": {"a": 12.38, "b": 8.219, "c": 11.965, "beta": 121.07}, "sites": [["Ag", "4c", 0.25, 0.25, 0], ["Ag", "4e", 0, 0.6059, 0.25], ["C", "8f", 0.0208, 0.09, 0.4154], ["C", "8f", 0.036, 0.0613, 0.6222], ["C", "8f", 0.0579, 0.1553, 0.5382], ["C", "8f", 0.1142, 0.3162, 0.5733], ["C", "8f", 0.1642, 0.4446, 0.1625], ["C", "8f", 0.1715, 0.4042, 0.5197], ["N", "8f", 0.1114, 0.4146, 0.6655], ["N", "8f", 0.2022, 0.445, 0.0762], ["H", "8f", 0.0354, 0.1613, 0.3481], ["H", "8f", 0.0688, 0.1045, 0.7202], ["H", "8f", 0.1746, 0.3406, 0.2225], ["H", "8f", 0.1938, 0.3688, 0.4471]], "relaxed_in": "r²SCAN+rVV10", "starting_structure": "a measured one from the Crystallography Open Database"}, "values": {"band_gap_eV": 3.3, "gap_type": "indirect", "valence_top_at": "Γ", "conduction_bottom_at": "zone-boundary point k = (0.5, 0.5, 0)", "least_direct_gap_eV": 3.45, "least_direct_gap_at": "near k = (0.56, 0.41, −0.58)", "band_gap_with_spin_orbit_eV": 3.3}, "ground_state": {"method": "r²SCAN+rVV10", "program": "dft", "energy_above_hull_meV_per_atom": 222, "band_gap_eV": 2.66, "magnetic_order": "none"}, "notes_on_the_results": {"notes": ["Spin–orbit coupling doesn't change the gap in r²SCAN on this structure, and so is taken not to change HSE06's."]}, "run_times": {"this_property": ["HSE06 single point with band energies (52 atoms, 18 k-points, bands at 5 k-points): 45 s on 16 vCPUs (AMD EPYC).", "r²SCAN single point, 2 runs (52 atoms): 7 s (18 k-points) and 15 s (75 k-points) on 16 vCPUs (AMD EPYC).", "r²SCAN single point with band energies, 3 runs (52 atoms, 18 k-points): from 13 s (bands at 30 k-points) to 15 s (bands at 49 k-points) on 16 vCPUs (AMD EPYC), summing to 42 s.", "r²SCAN+SOC single point with band energies (52 atoms, 18 k-points, with a search for the band edges over many further k-points): 24 s on 16 vCPUs (AMD EPYC).", "Together these used 35 vCPU-minutes.", "Of these, the runs added for a study of the band edges with spin–orbit coupling (methods run: r²SCAN, r²SCAN+SOC) used 23 vCPU-minutes.", "A calculation may also rest on runs that weren't added for it."]}}